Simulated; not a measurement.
{"film": "TiSi", "face": "TiSi(210)", "precursor": "TiCl4", "co_reactants": ["SiH2Cl2"], "about": "A calculated cycle of thermal atomic layer deposition (ALD), in growth on one face of the film itself, so it says nothing of nucleation on another material. Its values are calculated, and use a measurement only where they say so. The precursor and the process may never have been tried, and volatility wasn't calculated. * marks an adsorbed species, (g) a gas and (s) a solid. Formulas show which atoms are joined, and no multiple bonds.", "caveat": "In rev-vdW-DF2's tests of this slab with Cl, CO and an adatom, a finer k-mesh than the energies' moved an energy of adsorption by up to 0.005 eV (0.3%), a wider cell (where the site was the same) by 0.006 eV (0.4%), and more held layers by 0.03 eV (1.6%), where the percentages are of those energies' mean size.", "series": ["Thermal ALD on TiSi(210) with SiH2Cl2, in which the metal's precursor changes", "Thermal ALD on TiSi(210) from TiCl4, in which the co-reactant changes", "Thermal ALD from TiCl4 and SiH2Cl2, in which the film or its face changes"], "conditions": "TiCl4 at 10 Pa for 2 s, then SiH2Cl2 at 100 Pa for 10 s, each followed by 5 s in vacuum.", "method": {"slab": "The slab was cut from the crystal at rev-vdW-DF2's lattice (a = 6.520, b = 3.632, c = 4.994 Å), and is 8.2 Å thick, with its lowest 56% of atoms held and Si outermost. In rev-vdW-DF2 it had the lowest surface energy of 38 endings of 9 low-index faces that aren't polar, each in its smallest cell, at chemical potentials midway between those of the film's equilibria with its two neighbouring solids.", "dft": "Plane-wave PAW DFT in our DFT code. Each adsorbed fragment and each step was calculated alone on a slab about 11 to 14 Å wide. Learned potentials proposed poses and paths, and rev-vdW-DF2 gave the structures and the adsorbates' harmonic vibrations. r²SCAN+rVV10, optB88-vdW and RPBE are single points on those. optB88-vdW is close kin to rev-vdW-DF2, so their agreement shows little. RPBE has no dispersion, and can leave a molecule unbound on those structures, which acts as a false barrier to its landing, so its kinetics means little for bulky precursors.", "network": "The steps were listed by rule: the loss of each ligand, the scissions of small fragments, chosen transfers of H and of ligands, and the ways to volatile products. A step outside that list may be faster. A metal complex or silane that any of our cycles doses is taken only in the pose in which it lands, even where a step makes it on the face. Some have a form that is lower by 0.2 to about 2 eV, so such a step can be far too slow.", "rates": "Harmonic transition-state theory, on the adsorbates' own modes less a saddle's lowest, with those under 50 cm⁻¹ raised to that, and ideal gases with their full entropy. There's no tunnelling, and equivalent paths count once. Diffusion and a molecule's landing in its adsorbed state are assumed to have no barrier. An atom joins or leaves a solid, with no barrier, as a bare adatom. On a flat face a lone one usually lies well above the solid, so the last ligand may leave more easily at a real step or island. A metal atom can also do so with one of the face's O, as at a kink, and in a further run with one halogen. Either can give etching, which may or may not be real. Where DFT's layers of a compound film's own elements, or of Al or Zn, gather into islands, atoms also pass straight between those and the solids, which can speed etching as well as growth, though a step's values are a lone adatom's. Other atoms first have to leave theirs.", "simulation": "Our own mean-field rate equations, with 15 sites a nm² and nothing fitted to measurements, ran from the clean face for up to 100 cycles. Residues can go on building up for thousands, so even a growth that isn't marked as still changing may later fall, or stop. By-products never return, one with a metal, Si or B but no C or H leaves no faster than its vapour pressure in that functional allows (where it isn't also a reactant, and the calculated solids and 100 Pa of O2 can make it up; RPBE's is often many powers of ten above the others', and can give false etching), and the face keeps its structure. In a cycle, residues stay on top and block the face, and a solid that their chemical potentials favour is only noted. The precursor was also run by itself, on the steps that all its cycles on this face share, and once more with its metal's carbides, nitrides, oxides and phosphides free to grow and one atomic layer of the film within reach. Any carbon of its own can also become graphite, with no barrier, in a third such run, and in no other. In those three its own O, and its N except on a nitride, are crowded as its other fragments are. No other solid has a surface of its own, so the model can miss the growth of an oxide that ends a real window. The cycles ended sooner only where they repeated exactly, or were very slow to integrate. Any others are marked as still changing if their deposit varied by over 5% plus 0.005 atoms a nm² in the last 30, unless they swing. A swing's mean can depend on the time steps. The metal and each calculated compound of the film's two elements can grow, with no barrier to nucleation or to mixing, though a bare metal atom reaches a compound only through its pure solid, and one atomic layer of the earlier film can react in each cycle, or in the whole of a reactant's run by itself. Many windows rest on that depth. Si or B that nothing takes up stays adsorbed, so its dose limits itself by assumption. Bare foreign adatoms that are under 1e-20 a site name no solid, unless the face also holds islands of them, or bare carbon chains.", "crowding": "A fragment's binding weakens as in DFT's layers of it, or of one with the same two or more atoms other than H, and steeply beyond the densest, which a small cell can make too sharp for a large ligand. Any other, and NH3, is raised by the layer's spreading pressure times its van der Waals footprint, and if it's volatile by at most its binding. Any attraction in DFT's layers is left out, unless single atoms gather into islands. A gas with a calculated vapour pressure counts as volatile above 1e-4 Pa, a sharp switch that can itself start or stop the growth. Only this cycle's own layers lend their curves, so another cycle on this face may crowd the same fragment differently. A molecule that may lie on top of the layer takes almost no room, so one that evaporates slowly can pile up past a layer. A metal complex's saddle is raised as its reactants are, and any other by the mean of its two sides. There are no hydrogen bonds between unlike species, so NH3 and H2O are hindered too much. In 5678 of our rev-vdW-DF2 calculations of a fragment or a saddle in a layer of another, made after this rule was chosen, the mean rise was 0.52 eV, and 0.80 eV by this rule, whose mean error was 0.50 eV (77% of the rises' mean size). 40% of those layers were of O, CO, Cl or F, and 75% on pure metals. A full layer can jam, since a step's products need their whole size in it, which can give a false lack of growth. Growth can be very sensitive to those sizes: making one residue 7% smaller cut one cycle's a hundredfold, and giving fragments that differ only in H their own sizes, in place of one, moved some onsets by over 200 K, in several functionals alike. The model also assumes that H crowds only H, that bare metal atoms crowd only each other, that a co-reactant's own O, N, halogen, Si, B, Al or Zn species crowd only each other (but for O beside a halide or oxide precursor), and that all the rest crowd each other. In DFT's layers those groups do crowd each other. The assumption stands in for a real layer's defects and for reactions on top of it, so the groups' amounts can add up to more than a real face holds. One further run has a single group."}, "checks_against_measurements": ["This model missed our pass mark against published processes (70% of each outcome right, and temperatures within 50 K, better than guessing their median and 75% in order). So did an earlier version, whose cases guided its changes. It ran at its own doses, on flat faces, and is fitted to no case, but wasn't built blind to any. Growth counted, self-limited or not, at any temperature that the paper tried, unless one foreign solid stayed favoured. The figures are rev-vdW-DF2's. Its new cases are too few for a pass. Of 6 processes that grew the metal, it grew it in 3, but all of those are just old cases with one more dose. In 6 that grew an oxide or a nitride, it grew no metal, but nothing else either. For 7 precursors, its temperatures of decomposition were a mean 219 K from the published ones (42% of the absolute temperature; +162 K with its sign), or 120 K (23%; +40 K) if their carbon can become graphite, against 85 K for guessing their median. Many of the published ones are only upper bounds, and one is disputed. On the old cases, which are no test of the changes, it grew the metal in 19 of the 24 that did (RPBE in 4, and rev-vdW-DF2 in 2 if every adsorbate crowds every other), and wrongly in 3 of the 11 that didn't. It was off by 78 K (16%; +58 K) in 18 lowest reported temperatures of growth, against 47 K for guessing, and by 267 K (50%; +255 K) in 8 of decomposition, or 126 K (24%; +37 K) with graphite, against 86 K. Temperatures outside 50 to 650 °C count as those ends, and without graphite 9 of the 15 precursors didn't decompose below 650 °C. Most of the processes that grew the metal burn the ligands of Ru, Rh or Ir, and none confirms the model's growth from a chloride, or of a silicide or an aluminide.", "The model also missed our pass mark on published processes for Co, Cu, Ni, Pt, W and four nitrides, with no silicide or aluminide among them. They were listed beforehand, but the model was then changed after runs on closely related cycles, and a few weren't calculated. In rev-vdW-DF2 it grew the metal in 13 of 15 that did (7 if every adsorbate crowds every other, and 4 in RPBE), though two of those were only a Cu precursor's own decomposition. The count stayed at 13 until more of nitrogen's steps were added, which made it 14, but that came after these results had been seen, so the gain is no test. It grew the metal in just 2 of 12 more that had been set aside as poorer tests. It grew a conducting nitride in 2 of 10 that did, and only from 450 °C. Of 28 that gave an oxide, another nitride or nothing, it wrongly grew the conductor in 11 (4 with that crowding), and nothing in 14. With O₂ or O₃ as the only co-reactant, all 12 processes of Co, Cu, Ni and W really gave oxides, but it gave the metal in 7. It was off by a mean 122 K (23% of the absolute temperature; +89 K with its sign) in 11 lowest reported temperatures of growth, most of all on the nitrides, against 79 K for guessing their median. In 11 temperatures of decomposition, many only bounds and none on Cu or Ni, it was off by 264 K (51%; +264 K), or 135 K (26%; +84 K) with graphite, against 66 K. Those figures count as 650 °C the 2 that didn't grow below that, and the 7 that didn't decompose (1 with graphite).", "Against the tabulated enthalpies of 26 whole reactions of 12 precursors (halides, carbonyls and RuO₄), for each molecule of precursor, the mean absolute error was 1.57 eV (47% of the mean size) in rev-vdW-DF2, 1.59 (47%) in r²SCAN+rVV10, 1.94 (57%) in optB88-vdW and 1.76 (52%) in RPBE. Every one was too far uphill in every method, so the methods' spread doesn't show this error. VASP repeated three of them in all but RPBE, and was a further 0.05 to 0.36 eV uphill (2% to 13% of the error). In rev-vdW-DF2, 93 differences between them of over 0.3 eV (5.1 on average) were 15% off, and 95% had the right sign. So rev-vdW-DF2 missed our pass mark (0.5 eV and 15%). For 3 that burn two precursors' ligands, the mean absolute error was 5.53 eV (8.9% of the mean size) in rev-vdW-DF2, 4.46 (7.1%) in r²SCAN+rVV10, 5.67 (9.1%) in optB88-vdW and 4.88 (7.8%) in RPBE. So rev-vdW-DF2 missed our pass mark (the same).", "Against 15 barriers of small molecules on Ru, Rh, Ir and NiAl, derived from measurements (three are those of functionals that match molecular beams, one of them RPBE), the mean absolute error was 0.41 eV (46% of the mean size) in rev-vdW-DF2, 0.50 (55%) in r²SCAN+rVV10, 0.35 (39%) in optB88-vdW and 0.16 (18%) in RPBE. On average rev-vdW-DF2 put the 7 from the gas 0.56 eV (77%) too low, the 5 splittings on the surface 0.29 eV (31%) too low and the 3 recombinations 0.28 eV (22%) too high. In rev-vdW-DF2, 29 differences between them of over 0.2 eV (0.87 on average) were 58% off, and 86% had the right sign. So rev-vdW-DF2 missed our pass mark (0.2 eV and 25%, with differences under 50% off and 85% right in sign). RPBE met it. Trends between faces are barely tested. No measured case had a halogen, a precursor or a large ligand, or was on Mo or a silicide.", "Against 9 binding energies of H, O and small molecules on Ru, Rh and Ir, derived from measurements, the mean absolute error was 0.33 eV (29% of the mean size) in rev-vdW-DF2, 0.49 (43%) in r²SCAN+rVV10, 0.33 (29%) in optB88-vdW and 0.29 (25%) in RPBE. In rev-vdW-DF2, all of them were too strong. RPBE's error is mostly that of NH₃ and two alkanes, which it binds too weakly or not at all. In rev-vdW-DF2, 7 differences between them of over 0.2 eV (0.61 on average) were 25% off, and 100% had the right sign. So rev-vdW-DF2 missed our pass mark (0.2 eV and 25%, with differences under 50% off and 85% right in sign). Trends between faces are barely tested. No measured case had a halogen, a precursor or a large ligand, or was on Mo or a compound."], "this_network": {"fragments": 25, "steps": {"with a saddle": 29, "with no saddle on their lowest proposed path": 2, "with an estimated top": 1, "dropped, since a fragment of theirs falls apart by itself": 1}, "layers": 7}, "how_steps_are_given": "Each functional's list is the reaction energy and the barrier (electronic, in eV), and log10 of the rate constant per second at 200, 300 and 400 °C. All are for the bare face, and count from reactants that lie apart, so crowding changes them. A rate is the constant times each reactant's coverage, and a landing's is for one site at its dose's pressure. The bonds and the prefactor are rev-vdW-DF2's, and the prefactor goes with the electronic barrier at 300 °C. The lists of fastest steps rank only scissions, chosen transfers and desorption, and not additions or most other reverse steps, which may be faster.", "cycle": {"simulation": "rev-vdW-DF2's at 400 °C", "outcome": "no growth of TiSi", "route": "A closed route for one unit of film, which doesn't run at any useful rate. It's pieced together from the commonest steps in any of that simulation's cycles, with a preference for taking up a co-reactant and for ordinary by-products.", "net": {"reaction": "TiCl4(g) + 3 SiH2Cl2(g) → TiSi(s) + 2 SiCl2(g) + 6 HCl(g)", "electronic energy, and free energy at 200, 300 and 400 °C with each gas at 1 bar, in eV": {"rev-vdW-DF2": [7.42, 4.69, 4.16, 3.63], "r²SCAN+rVV10": [8.38, 5.65, 5.12, 4.59], "optB88-vdW": [7.91, 5.18, 4.65, 4.12], "RPBE": [7.29, 4.56, 4.03, 3.5]}, "agreement": "The functionals agree on the sign at 300 °C, where they differ by up to 1.09 eV, or 24% of its mean size.", "by_other_methods": {"about": "Enthalpy at 298 K, partly from measurement. The gases and the solid's free atoms are in each method, in Gaussians, with rev-vdW-DF2's vibrations. The atoms condense by their elements' measured enthalpies of sublimation (CRC Handbook, 2000), and a compound forms from its elements in rev-vdW-DF2. It has no spin–orbit coupling, whose lowering of a heavy atom would put deposition further downhill. No rate or simulation uses it. Against the tabulated enthalpies of 12 reductions of gaseous halides and oxides by H₂, the mean absolute error was 0.46 eV (20% of the mean size) in ωB97M-V, 0.55 (23%) in ωB97M(2) and 0.35 (15%) in CCSD(T). So ωB97M-V missed our pass mark (0.5 eV and 15%). On the 26 reactions by which the slabs' methods were checked, the mean absolute error was 0.72 eV (21% of the mean size) in ωB97M-V, 0.85 (25%) in ωB97M(2) and 0.32 (9.4%) in CCSD(T). On the 3 that burn ligands, the mean absolute error was 1.68 eV (2.7% of the mean size) in ωB97M-V, 1.68 (2.7%) in ωB97M(2) and 0.32 (2.1%) in CCSD(T) (on the 1 that gave a value). No scored case had Rh or Ir.", "enthalpy_at_25_°C_eV": {"CCSD(T)": 7.04, "ωB97M-V": 6.46, "ωB97M(2)": 6.99}}}, "doses": [{"dose": "TiCl4", "sum": "TiCl4(g) + 3 Si* → TiSi(s) + 2 SiCl2(g)", "steps": [{"step": "TiCl4(g) → TiCl4*", "rev-vdW-DF2": [-2.41, 0.0, 3.8, 3.7, 3.7], "r²SCAN+rVV10": [-2.46, 0.0, 3.8, 3.7, 3.7], "optB88-vdW": [-2.43, 0.0, 3.8, 3.7, 3.7], "RPBE": [-0.79, 0.0, 3.8, 3.7, 3.7]}, {"step": "TiCl4* + Si* → TiCl3* + SiCl*", "rev-vdW-DF2": [0.11, 0.86, 3.3, 4.9, 6.0], "r²SCAN+rVV10": [0.18, 0.91, 2.7, 4.4, 5.6], "optB88-vdW": [0.09, 0.88, 3.1, 4.7, 5.8], "RPBE": [0.05, 0.91, 2.7, 4.4, 5.6], "bonds_at_the_saddle": "Ti–Cl 3.02 Å, Cl–Si 2.20 Å", "log10_prefactor": 12.4}, {"step": "TiCl3* → TiCl2* + Cl*", "rev-vdW-DF2": [0.43, 0.63, 6.1, 7.2, 8.0], "r²SCAN+rVV10": [0.5, 0.67, 5.7, 6.9, 7.8], "optB88-vdW": [0.41, 0.64, 6.0, 7.1, 8.0], "RPBE": [0.28, 0.68, 5.5, 6.8, 7.7], "bonds_at_the_saddle": "Ti–Cl 3.09 Å", "log10_prefactor": 12.8}, {"step": "TiCl2* → TiCl* + Cl*", "rev-vdW-DF2": [1.13, 1.14, 1.1, 3.2, 4.7], "r²SCAN+rVV10": [1.03, 1.03, 2.6, 4.4, 5.7], "optB88-vdW": [1.09, 1.09, 1.9, 3.9, 5.3], "RPBE": [1.02, 1.04, 2.2, 4.1, 5.5], "bonds_at_the_saddle": "Ti–Cl 3.78 Å", "log10_prefactor": 13.2}, {"step": "TiCl* → Ti* + Cl*", "rev-vdW-DF2": [1.06, 1.06, 2.1, 4.2, 5.6], "r²SCAN+rVV10": [1.16, 1.16, 1.0, 3.2, 4.8], "optB88-vdW": [1.04, 1.04, 2.3, 4.3, 5.7], "RPBE": [1.05, 1.05, 2.1, 4.2, 5.6], "bonds_at_the_saddle": "Ti–Cl 3.73 Å", "log10_prefactor": 13.4}, {"step": "Cl* + Si* → SiCl*", "rev-vdW-DF2": [0.25, 0.37, 8.4, 9.1, 9.6], "r²SCAN+rVV10": [0.33, 0.5, 7.1, 8.0, 8.7], "optB88-vdW": [0.25, 0.39, 8.2, 9.0, 9.5], "RPBE": [0.32, 0.49, 7.2, 8.1, 8.7], "bonds_at_the_saddle": "Si–Cl 2.63 Å", "log10_prefactor": 12.4}, {"step": "SiCl* + Cl* → SiCl2*", "times": "2", "rev-vdW-DF2": [0.0, 0.14, 11.1, 11.4, 11.6], "r²SCAN+rVV10": [-0.02, 0.21, 10.4, 10.8, 11.1], "optB88-vdW": [0.06, 0.17, 10.8, 11.2, 11.4], "RPBE": [0.08, 0.26, 9.9, 10.4, 10.7], "bonds_at_the_saddle": "Cl–Si 2.88 Å", "log10_prefactor": 12.7}, {"step": "SiCl2* → SiCl2(g)", "times": "2", "rev-vdW-DF2": [2.48, 2.48, -8.4, -4.0, -1.0], "r²SCAN+rVV10": [2.62, 2.62, -10.0, -5.3, -2.1], "optB88-vdW": [2.42, 2.42, -7.8, -3.5, -0.5], "RPBE": [1.47, 1.47, 2.3, 4.8, 6.5], "log10_prefactor": 17.7}, {"step": "Ti* → Ti(s)", "reaction_energy_eV": {"rev-vdW-DF2": -1.12, "r²SCAN+rVV10": -0.99, "optB88-vdW": -1.12, "RPBE": -1.08}}, {"step": "Ti(s) + Si* → TiSi(s)", "reaction_energy_eV": {"rev-vdW-DF2": -1.76, "r²SCAN+rVV10": -1.96, "optB88-vdW": -1.72, "RPBE": -1.75}}]}, {"dose": "SiH2Cl2", "sum": "3 SiH2Cl2(g) → 6 HCl(g) + 3 Si*", "steps": [{"step": "SiH2Cl2(g) → SiH2Cl2*", "times": "3", "rev-vdW-DF2": [-1.51, 0.0, 4.9, 4.9, 4.8], "r²SCAN+rVV10": [-1.48, 0.0, 4.9, 4.9, 4.8], "optB88-vdW": [-1.44, 0.0, 4.9, 4.9, 4.8], "RPBE": [-0.38, 0.0, 4.5, 3.9, 3.6]}, {"step": "SiH2Cl2* → SiHCl2* + H*", "times": "3", "rev-vdW-DF2": [-0.18, 0.01, 13.0, 13.1, 13.1], "r²SCAN+rVV10": [-0.15, 0.03, 13.0, 13.0, 13.0], "optB88-vdW": [-0.2, 0.02, 13.0, 13.0, 13.0], "RPBE": [-0.14, 0.02, 13.0, 13.0, 13.0], "bonds_at_the_saddle": "Si–H 1.85 Å", "log10_prefactor": 13.2}, {"step": "SiHCl2* → SiHCl* + Cl*", "times": "3", "rev-vdW-DF2": [-0.05, 0.15, 11.5, 11.7, 11.9], "r²SCAN+rVV10": [-0.05, 0.2, 10.9, 11.2, 11.5], "optB88-vdW": [-0.08, 0.13, 11.6, 11.8, 12.0], "RPBE": [-0.14, 0.16, 11.3, 11.6, 11.8], "bonds_at_the_saddle": "Cl–Si 2.80 Å", "log10_prefactor": 13.0}, {"step": "SiHCl* → SiH* + Cl*", "times": "3", "rev-vdW-DF2": [0.0, 0.05, 12.2, 12.3, 12.3], "r²SCAN+rVV10": [0.05, 0.15, 11.2, 11.4, 11.6], "optB88-vdW": [-0.03, 0.08, 12.0, 12.1, 12.2], "RPBE": [0.02, 0.18, 10.8, 11.2, 11.4], "bonds_at_the_saddle": "Si–Cl 2.88 Å", "log10_prefactor": 12.7}, {"step": "SiH* → Si* + H*", "times": "3", "rev-vdW-DF2": [-0.08, 0.28, 10.8, 11.2, 11.5], "r²SCAN+rVV10": [-0.12, 0.32, 10.4, 10.9, 11.3], "optB88-vdW": [-0.01, 0.36, 9.9, 10.5, 10.9], "RPBE": [-0.06, 0.32, 10.3, 10.8, 11.2], "bonds_at_the_saddle": "Si–H 2.03 Å", "log10_prefactor": 13.7}, {"step": "Cl* + H* → HCl*", "times": "6", "rev-vdW-DF2": [1.24, 1.25, 0.2, 2.6, 4.3], "r²SCAN+rVV10": [1.26, 1.26, 0.0, 2.5, 4.2], "optB88-vdW": [1.28, 1.29, -0.3, 2.2, 4.0], "RPBE": [1.12, 1.13, 1.5, 3.7, 5.2], "bonds_at_the_saddle": "Cl–H 1.31 Å", "log10_prefactor": 13.6}, {"step": "HCl* → HCl(g)", "times": "6", "rev-vdW-DF2": [0.47, 0.47, 9.9, 10.6, 11.1], "r²SCAN+rVV10": [0.51, 0.51, 9.5, 10.3, 10.8], "optB88-vdW": [0.49, 0.49, 9.7, 10.5, 11.0], "RPBE": [0.07, 0.07, 13.0, 13.1, 13.1], "log10_prefactor": 14.8}]}]}, "competing_reactions": {"fastest_steps_of_each_reactant_and_ligand": {"TiCl4*": [{"step": "TiCl4* → TiCl3* + Cl*", "rev-vdW-DF2": [-0.14, 0.29, 9.7, 10.2, 10.6], "r²SCAN+rVV10": [-0.16, 0.28, 9.7, 10.2, 10.6], "optB88-vdW": [-0.16, 0.26, 9.9, 10.4, 10.8], "RPBE": [-0.27, 0.31, 9.4, 10.0, 10.4], "bonds_at_the_saddle": "Ti–Cl 2.88 Å", "log10_prefactor": 12.7}, {"step": "TiCl4* + SiH3* → TiCl3* + SiH3Cl*", "rev-vdW-DF2": [0.07, 4.0, 5.6, 6.7], "r²SCAN+rVV10": [0.08, 0.89, 3.6, 5.3, 6.4], "optB88-vdW": [0.11, 0.86, 3.9, 5.5, 6.6], "RPBE": [0.02, 0.81, 4.5, 6.0, 7.0], "bonds_at_the_saddle": "Ti–Cl 2.37 Å, Cl–Si 2.83 Å", "log10_prefactor": 13.1}, {"step": "TiCl4* + Si* → TiCl3* + SiCl*", "values": "as above"}, {"step": "TiCl4* → TiCl4(g)", "rev-vdW-DF2": [2.41, 2.41, -7.5, -3.2, -0.2], "r²SCAN+rVV10": [2.46, 2.46, -8.0, -3.6, -0.6], "optB88-vdW": [2.43, 2.43, -7.7, -3.4, -0.4], "RPBE": [0.79, 0.79, 9.8, 11.0, 11.9], "log10_prefactor": 18.0}], "SiH2Cl2*": [{"step": "SiH2Cl2* → SiHCl2* + H*", "values": "as above"}, {"step": "SiH2Cl2* → SiH2Cl* + Cl*", "rev-vdW-DF2": [-0.32, 0.14, 11.3, 11.5, 11.7], "r²SCAN+rVV10": [-0.29, 0.11, 11.5, 11.7, 11.8], "optB88-vdW": [-0.39, 0.16, 11.1, 11.4, 11.5], "RPBE": [-0.41, 0.04, 12.3, 12.4, 12.4], "bonds_at_the_saddle": "Si–Cl 2.73 Å", "log10_prefactor": 12.7}, {"step": "SiH2Cl2* → SiH2Cl2(g)", "rev-vdW-DF2": [1.51, 1.51, 1.3, 4.0, 5.9], "r²SCAN+rVV10": [1.48, 1.48, 1.7, 4.3, 6.1], "optB88-vdW": [1.44, 1.44, 2.0, 4.6, 6.4], "RPBE": [0.38, 0.38, 13.0, 13.1, 13.1], "log10_prefactor": 17.3}]}, "the_precursor_alone": {"about": "One dose and purge of the precursor on the clean face at 400 °C, in rev-vdW-DF2's simulation.", "gases_given_off_less_taken_up_per_nm2": {"TiCl4(g)": -1.2, "TiCl3(g)": 0.57, "SiCl2(g)": 0.0055}, "left_on_each_nm2": {"Cl*": 1.1, "TiCl3*": 0.58, "Si*": 0.32}, "one_of_its_routes": "TiCl4(g) → TiCl3(g) + Cl*", "steps": [{"step": "TiCl4(g) → TiCl4*", "values": "as above"}, {"step": "TiCl4* → TiCl3* + Cl*", "values": "as above"}, {"step": "TiCl3* → TiCl3(g)", "rev-vdW-DF2": [3.21, 3.21, -15.2, -9.4, -5.4], "r²SCAN+rVV10": [3.13, 3.13, -14.3, -8.7, -4.8], "optB88-vdW": [3.17, 3.17, -14.8, -9.1, -5.1], "RPBE": [1.78, 1.78, 0.1, 3.2, 5.3], "log10_prefactor": 18.8}]}, "by_thermodynamics": {"about": "Each reactant's most favourable overall reaction by itself or with the film, whatever its rate, among the calculated solids and this network's gases, by rev-vdW-DF2's free energy at 300 °C.", "TiCl4": "none", "SiH2Cl2": {"reaction": "2 TiSi(s) + SiH2Cl2(g) → 3/2 TiSi2(s) + 1/2 TiCl4(g) + H2(g)", "electronic energy, and free energy at 200, 300 and 400 °C with each gas at 1 bar, in eV": {"rev-vdW-DF2": [-0.42, -0.69, -0.74, -0.79], "r²SCAN+rVV10": [-0.25, -0.52, -0.57, -0.62], "optB88-vdW": [-0.25, -0.52, -0.57, -0.62], "RPBE": [-0.28, -0.55, -0.6, -0.65]}, "agreement": "The functionals agree on the sign at 300 °C, where they differ by up to 0.17 eV, or 27% of its mean size."}}, "decomposition_in_the_gas": {"method": "Single points in Gaussian bases in our DFT code, on PBE0-D3(BJ) structures, for the single steps that a search with the learned potential OrbMol-v2 found likeliest. Saddles have transition-state theory's rates, and bonds that break without one a ceiling, from rejoining at every collision. The rates are for 10 Pa of the vapour in 100 Pa of N2, and are forward ones alone, so less is lost where the products rejoin. Surfaces, chains and routes of several steps aren't counted, and can be far faster. Against 5 measured rates of silanes' and aluminium alkyls' eliminations at high pressure, the rates were off by a mean factor of 18.1 in ωB97M-V, 19.8 in PBE0-D3(BJ) and 86.0 in r²SCAN-D4. As free-energy barriers, in ωB97M-V, 8 differences between them of over 0.2 eV (0.68 on average) were 29% off, and 100% had the right sign. So ωB97M-V missed our pass mark (tenfold, with differences under 50% off and 85% right in sign). No transition metal's rate was checked, nor the slowing at low pressure. These rates aren't in the simulation.", "TiCl4": {"fastest_at_400_°C": "TiCl4 → TiCl3 + Cl", "log10 of a ceiling on the calculated channels' forward rate per second at 200, 300 and 400 °C": {"ωB97M-V": [-22.1, -15.8, -11.4], "PBE0-D3(BJ)": [-23.9, -17.2, -12.6], "r²SCAN-D4": [-27.6, -20.2, -15.1], "ωB97M(2)": [-24.8, -17.9, -13.2], "CCSD(T)": [-24.4, -17.6, -13.0]}}, "SiH2Cl2": {"fastest_at_400_°C": "SiH2Cl2 → SiHCl + HCl", "log10 of the calculated channels' forward rate per second at 200, 300 and 400 °C": {"ωB97M-V": [-18.9, -13.3, -9.4], "PBE0-D3(BJ)": [-17.4, -12.1, -8.4], "r²SCAN-D4": [-18.2, -12.7, -8.9], "ωB97M(2)": [-19.7, -14.0, -10.0], "CCSD(T)": [-19.3, -13.6, -9.7]}}}}, "simulated_growth": {"about": "Simulated every 25 °C. Growth is the metal's atoms a nm² in the last cycle, and counts from 0.15. It's unlimited, as in chemical vapour deposition, if it's over 30 or if a dose of the precursor by itself still deposits over a quarter as much after 200 to 1,900 s of it, on the shared steps, which lack any traps or routes that this cycle's add. That deposit may then still be changing, by tenfold or more. What one reactant deposits otherwise is named at about that share, and etching is a net loss of the metal. Such rates assume an endless supply of gas. Self-limited growth needn't be saturated, since the cycle may clear the residues that stop a reactant by itself. A window is where growth is self-limited, the metal's share of the deposit is within 9 at.% of the film's, the precursor doesn't go on depositing with its residues, and no foreign solid is named. One is named only if it's favoured at the end of every dose (in unlimited growth, of the precursor's), among the elements and the incomplete set of compounds, nearly all binary, that were calculated. The face also has to hold over one atom a nm² of each of its foreign elements, even if only in whole ligands, so a solid may be favoured within a window too. Of several, the one that gains most for each of its atoms is named, though another may be more stable. All four functionals put every checked deposition from a halide, a carbonyl or RuO4 too far uphill, by about half of its enthalpy's mean size, so a lack of growth, or etching, may be false even where they agree.", "rev-vdW-DF2": {"outcomes": {"50 to 500 °C": "no growth of TiSi", "525 to 650 °C": "etching; a dose converts or removes nearly all of the main solid within reach, so the amounts may depend on that assumed depth"}, "°C": [100, 150, 200, 250, 300, 350, 400], "Ti in a cycle": [0, 0, 0, 0, 0, 0, 0.0087], "Si in a cycle": [0, 0, 0, 0, 0, 0, 0.017], "Ti from the precursor alone": [0, 0, 0, 0, 0, 0, -0.051], "at_400_°C_where_the_cycles_give_no_growth": {"left_on_each_nm2": {"Si*": 16, "Cl*": 2.1}, "most_limiting_step": "SiCl2* → SiCl2(g), in the dose and purge of SiH2Cl2. Its barrier on the bare face is 2.48 eV. Made ten times faster both ways, it raises the growth a few cycles later from 0.0087 to 0.065, the most of 20 tried that pile up no residue. Over the last 20 of 200 more cycles the mean growth is 0.065 with that haste, and 0.0087 without."}}, "r²SCAN+rVV10": {"outcomes": {"50 to 500 °C": "no growth of TiSi", "525 to 650 °C": "etching; a dose converts or removes nearly all of the main solid within reach, so the amounts may depend on that assumed depth"}, "°C": [100, 150, 200, 250, 300, 350, 400], "Ti in a cycle": [0, 0, 0, 0, 0, 0, 0], "Si in a cycle": [0, 0, 0, 0, 0, 0, 0], "Ti from the precursor alone": [0, 0, 0, 0, 0, -0.025, "etches all within reach"], "at_400_°C_where_the_cycles_give_no_growth": {"left_on_each_nm2": {"Si*": 16, "Cl*": 3.6}}}, "optB88-vdW": {"outcomes": {"50 to 400 °C": "no growth of TiSi", "425 °C": "self-limited growth, off the film's composition", "450 to 475 °C": "no growth of TiSi; a dose converts or removes nearly all of the main solid within reach, so the amounts may depend on that assumed depth", "500 to 650 °C": "etching; a dose converts or removes nearly all of the main solid within reach, so the amounts may depend on that assumed depth"}, "°C": [100, 150, 200, 250, 300, 350, 400], "Ti in a cycle": [0, 0, 0, 0, 0, 0, 0.037], "Si in a cycle": [0, 0, 0, 0, 0, 0, 0.075], "Ti from the precursor alone": [0, 0, 0, 0, 0, -0.0076, -0.082], "at_400_°C_where_the_cycles_give_no_growth": {"left_on_each_nm2": {"Si*": 15, "Cl*": 3.4}, "most_limiting_step": "TiCl* → Ti* + Cl*, in the dose and purge of TiCl4. Its barrier on the bare face is 1.04 eV. Made ten times faster both ways, it raises the growth a few cycles later from 0.037 to 0.16, the most of 17 tried that pile up no residue. Over the last 20 of 200 more cycles the mean growth is 0.16 with that haste, and 0.037 without. It makes a bare adatom, which real growth may not need."}}, "RPBE": {"outcomes": {"50 to 375 °C": "no growth of TiSi", "400 °C": "no growth of TiSi; a dose converts or removes nearly all of the main solid within reach, so the amounts may depend on that assumed depth", "425 to 650 °C": "etching; a dose converts or removes nearly all of the main solid within reach, so the amounts may depend on that assumed depth"}, "°C": [100, 150, 200, 250, 300, 350, 400], "Ti in a cycle": [0, 0, 0, 0, 0, 0, 0], "Si in a cycle": [0, 0, 0, 0, 0, 0, 0], "Ti from the precursor alone": [0, 0, 0, 0, -0.013, "etches all within reach", "etches all within reach"], "at_400_°C_where_the_cycles_give_no_growth": {"left_on_each_nm2": {"Si*": 14, "Cl*": 0.15}}}, "rev-vdW-DF2, if every adsorbate crowds every other": {"50 to 525 °C": "no growth of TiSi", "550 to 650 °C": "etching; a dose converts or removes nearly all of the main solid within reach, so the amounts may depend on that assumed depth"}, "rev-vdW-DF2, if a metal atom can join or leave the film with one halogen, as at a kink": {"50 to 300 °C": "no growth of TiSi", "325 to 450 °C": "self-limited growth, off the film's composition", "475 to 500 °C": "etching", "525 to 650 °C": "etching; a dose converts or removes nearly all of the main solid within reach, so the amounts may depend on that assumed depth"}}, "one_simulated_cycle": {"about": "Cycle 22 of rev-vdW-DF2's simulation at 400 °C, on each nm². Only the largest amounts are given.", "doses": [{"dose": "TiCl4", "gases_given_off_less_taken_up": {"TiCl4(g)": -1.9, "SiCl2(g)": 1.7, "TiCl3(g)": 0.78}, "left_after_its_purge": {"Si*": 14, "TiCl3*": 1.1, "Cl*": 0.54}, "change_in_solids": {"TiSi2(s)": -0.36, "TiSi(s)": 0.26, "Ti5Si4(s)": 0.022}}, {"dose": "SiH2Cl2", "gases_given_off_less_taken_up": {"SiH2Cl2(g)": -5.3, "H2(g)": 4.9, "SiCl2(g)": 3.5, "TiCl4(g)": 1.1}, "left_after_its_purge": {"Si*": 16, "Cl*": 2.1}, "change_in_solids": {"TiSi2(s)": 0.36, "TiSi(s)": -0.26, "Ti5Si4(s)": -0.022}}]}, "simulated_window_up_to_400_°C": {"rev-vdW-DF2": "none", "r²SCAN+rVV10": "none", "optB88-vdW": "none", "RPBE": "none", "agreement": "No functional has one.", "rev-vdW-DF2, if every adsorbate crowds every other": "none", "rev-vdW-DF2, if a metal atom can join or leave the film with one halogen, as at a kink": "none"}}